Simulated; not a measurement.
{"formula": "GeAs", "space_group": "I4mm", "property": "electric field gradients and quadrupole couplings", "method": {"name": "r²SCAN", "program": "dft", "known_error": "In our tests on 74 crystals, 83 quadrupole couplings of various elements lay typically 10% from the measured ones, and within 25% four times in five, though small ones can be far off."}, "notes": ["The gradients are for atoms at rest. Vzz is the tensor's principal value of largest size. A coupling is the size of eQVzz/h, for the isotope's tabulated quadrupole moment Q (Stone, IAEA, INDC(NDS)-0833, 2021).", "The remaining notes are on the crystal's structure and ground state.", "A real form can lie above another if it is made at high pressure or temperature. DFT can also misrank two forms, as r²SCAN puts rutile above anatase, and hcp Co above bcc."], "caution": "Some of these results are doubtful; see the notes after them.", "values": {"sites": {"Ge": {"Vzz_1e21_V_per_m2": -3.46, "asymmetry": 0.0, "isotope": "73Ge", "quadrupole_coupling_size_MHz": 16.4, "highest_NQR_line_MHz": 2.73}, "As": {"Vzz_1e21_V_per_m2": -4.83, "asymmetry": 0.0, "Vzz_axis": "along c (towards a neighbouring Ge)", "isotope": "75As", "quadrupole_coupling_size_MHz": 36.3, "highest_NQR_line_MHz": 18.2}}}, "structure": {"cell": {"a": 3.696, "c": 5.972}, "sites": [["Ge", "2a", 0, 0, 0], ["As", "2a", 0, 0, 0.4172]], "relaxed_in": "r²SCAN", "starting_structure": "a calculated one from the Materials Project"}, "ground_state": {"method": "r²SCAN", "program": "dft", "energy_above_hull_meV_per_atom": 149, "magnetic_order": "none"}, "notes_on_the_results": {"notes": ["By Löwdin's projections, As's p orbital along the axis of Vzz holds 1.16 electrons, and the two across it 1.11 each on average. These counts move charge from anions to cations, so they compare only between sites with like neighbours, and to about 0.03 electron. In our tests an imbalance of under 0.2 electron followed the gradient poorly.", "At Ge, a coarser mesh of k-points may change the gradient by up to a quarter, or by 0.04 × 10²¹ V/m² where it is small.", "The remaining notes are on the crystal's structure and ground state.", "The crystal lies 149 meV per atom above another structure of this formula, one from the Materials Project in space group C2/m, whose strongest bonds, judged by their lengths, form layers."]}, "run_times": {"this_property": ["r²SCAN single point with electric field gradients, 2 runs (2 atoms): 19 s (22×22×22 k-mesh) and 39 s (30×30×30 k-mesh) on 4 vCPUs (AMD EPYC).", "r²SCAN single point (2 atoms, 5,488 k-points): 18 s on 4 vCPUs (AMD EPYC).", "Together these used 5.1 vCPU-minutes."]}}